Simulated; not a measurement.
{"formula": "CsSr2PaO5", "space_group": "Immm", "property": "relaxed structure and formation energy", "method": {"name": "r²SCAN", "program": "dft", "known_error": "On compounds of Pa to Cm in our tests, with or without rVV10, it missed over 50 measured formation enthalpies by 0.07 to 0.08 eV per atom and 147 volumes by 2.2% on average. Its competing phases and elements may have used any of our builds. Put on one zero, their energies agreed within 0.13 meV per atom in nine of ten, but about one magnetic run in fifty ended in another state."}, "notes": ["A learned potential took the relaxation's first steps, and DFT finished it. No distortion of lower symmetry was looked for, except any that an order of spins or orbitals brings, so the crystal may be unstable against one.", "The values with spin–orbit coupling rest on a further run, with no atom moved. All the others leave it out. With Pa to Cm we haven't tested the coupling's effect on the formation energy against measurement, and it can differ much between functionals and between programs.", "The hull is built from a list of measured and predicted phases of these elements, in the same method. Most of those were relaxed by a learned potential and then loosely by DFT, which in a few left the potential's cell as it was.", "In our tests the cohesive energies of Th to Cm missed by up to 1 eV per atom.", "A label such as O1 counts that element's sites, in the structure's order.", "The formation energy is relative to bcc Cs, fcc Sr (ferromagnetic in r²SCAN, unlike the real metal; the moments lower that metal by about 8 meV per Sr atom), tetragonal Pa and O₂ molecules.", "Our list of phases has no other structure of this formula, so none was compared.", "Few compounds of Pa have been made, so a missing competing phase is likelier than usual.", "Protactinium has no stable isotope, so this crystal is radioactive.", "Where empty 5f levels set the gap, that in r²SCAN can be far narrower than a hybrid functional's, and we haven't tested it against measurement.", "With spin–orbit coupling a gap in r²SCAN is usually too narrow, so it needn't be nearer the real one than the gap without."], "values": {"formation_energy_eV_per_atom": -3.178, "energy_above_hull_meV_per_atom": 10, "cohesive_energy_eV_per_atom": 5.94, "band_gap_eV": 3.78, "gap_is_direct": false, "least_direct_gap_eV": 3.83, "density_g_per_cm3": 6.07, "volume_Å3_per_atom": 18.82, "magnetic_order": "none", "formation_energy_with_spin_orbit_eV_per_atom": -3.19, "band_gap_with_spin_orbit_eV": 3.45, "least_direct_gap_with_spin_orbit_eV": 3.56, "dimensions_of_bonding": 3, "is_polar": false, "nearest_neighbours_Å": {"Pa–O": 2.17, "Sr–O": 2.43, "Cs–O": 3.25}, "neighbours": {"Cs": "10 O (2 at 3.25 and 8 at 3.31 Å)", "Sr": "7 O (2 at 2.43, 1 at 2.65 and 4 at 2.82 Å)", "Pa": "6 O (4 at 2.17 and 2 at 2.22 Å) [PaO₆ octahedron, angles 81 to 99°]", "O1": "2 Pa at 2.22 Å (180° apart), 2 Sr at 2.65 Å and 2 Cs at 3.25 Å", "O2": "1 Pa at 2.17 Å, 3 Sr (1 at 2.43 and 2 at 2.82 Å) and 2 Cs at 3.31 Å"}, "shortest_distances_of_other_pairs_Å": {"Sr–Pa": 3.46, "Cs–Sr": 3.92, "Cs–Pa": 3.93, "Sr–Sr": 3.97}, "lowest_mixture_of_other_formulas": [{"formula": "Sr4Pa2O9", "space_group": "P2_1/c", "share_of_atoms": 0.556, "formation_energy_eV_per_atom": -3.536, "structure_is_by_analogy": true}, {"formula": "Cs3Sr2PaO6", "space_group": "C2/m", "share_of_atoms": 0.444, "formation_energy_eV_per_atom": -2.754, "structure_is_from": "Alexandria"}], "energy_above_that_mixture_meV_per_atom": 10}, "structure": {"cell": {"a": 4.431, "b": 6.491, "c": 11.777}, "sites": [["Cs", "2a", 0, 0, 0], ["Sr", "4j", 0.5, 0, 0.2748], ["Pa", "2c", 0.5, 0.5, 0], ["O", "2d", 0.5, 0, 0.5], ["O", "8l", 0, 0.2177, 0.3606]], "relaxed_in": "r²SCAN", "before_relaxation": {"source": "a calculated one from the Alexandria database", "space_group": "Immm", "cell": {"a": 4.465, "b": 6.542, "c": 11.852}, "sites": [["Cs", "2a", 0, 0, 0], ["Sr", "4j", 0.5, 0, 0.2747], ["Pa", "2c", 0.5, 0.5, 0], ["O", "2d", 0.5, 0, 0.5], ["O", "8l", 0, 0.2173, 0.3611]]}}, "notes_on_the_results": {"notes": ["Through its 7 O, Sr shares faces with 2 Pa, edges with 6 Sr, and corners with 1 Sr and 2 Pa. Through its 6 O, Pa shares faces with 4 Sr, and corners with 4 Sr and 2 Pa (Pa–O–Pa 180°). That count leaves out Cs.", "The relaxed crystal is itself among the listed phases, one from Alexandria.", "No moments survive from a start with parallel spins.", "The band gap is indirect, from Γ to a point near k = (0.34, 0, 1). The least direct gap lies at the zone-boundary point k = (0, 0.5, 0.5). Here k is in the reciprocal axes of the conventional cell."]}, "run_times": {"relaxation_and_ground_state": ["The learned potential PET-MAD, first guess at the structure, which DFT may not use (9 atoms): 13 s on 4 vCPUs (AMD EPYC).", "r²SCAN single point, 3 runs (9 atoms): from 7 s (45 k-points) to 15 s (240 k-points) on 4 vCPUs, summing to 34 s.", "r²SCAN relaxation (9 atoms, 72 k-points, 5 steps): 12 s on 4 vCPUs (AMD EPYC).", "r²SCAN single point with band energies, 2 runs (9 atoms, 72 k-points): 11 s (bands at 16 k-points) and 32 s (bands at 79 k-points) on 4 vCPUs.", "r²SCAN+SOC single point with band energies (9 atoms, 45 k-points, bands at 9 k-points): 14 s on 4 vCPUs (Intel Xeon).", "r²SCAN+SOC single point with band energies (9 atoms, 45 k-points, with a search for the band edges over many further k-points): 7 s on 16 vCPUs (AMD EPYC).", "Together these used 9.6 vCPU-minutes."]}}